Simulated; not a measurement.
{"formula": "Cu2GeO3", "space_group": "Cc", "property": "relaxed structure and formation energy", "method": {"name": "r²SCAN", "program": "dft", "known_error": "On oxides and halides in our tests, it missed measured formation enthalpies by 0.07 eV per atom and volumes by 1% on average. Its competing phases and elements may have used one too. Put on one zero, their energies agreed within 0.13 meV per atom in nine of ten, but about one magnetic run in fifty ended in another state."}, "notes": ["The hull is built from a list of measured and predicted phases of these elements, in the same method. Most of those were relaxed by a learned potential and then loosely by DFT, which in a few left the potential's cell as it was.", "In our tests the cohesive energies of 22 transition metals missed by 0.4 eV per atom on average, and a compound carries its elements' errors in proportion.", "A label such as Cu1 counts that element's sites, in the structure's order.", "The formation energy is relative to fcc Cu, diamond Ge and O₂ molecules.", "r²SCAN binds monovalent Cu in oxides too weakly against divalent Cu and the metal, by about 0.1 eV for each Cu atom in our test against measurement. So it makes Cu₂O unstable against CuO and Cu, though the real one is stable.", "r²SCAN puts Cu's and Ag's filled d levels too high, so such a compound's gap is typically 0.8 to 1.5 eV too narrow, and can close."], "caution": "Some of these results are doubtful; see the notes after them.", "values": {"formation_energy_eV_per_atom": -0.984, "energy_above_hull_meV_per_atom": 182, "cohesive_energy_eV_per_atom": 4.35, "band_gap_eV": 0.34, "gap_is_direct": false, "least_direct_gap_eV": 0.47, "density_g_per_cm3": 5.52, "volume_Å3_per_atom": 12.43, "magnetic_order": "none", "dimensions_of_bonding": 3, "is_polar": true, "nearest_neighbours_Å": {"Ge–O": 1.74, "Cu–O": 1.86}, "neighbours": {"Cu1": "4 O (3 at 1.99 to 2.06 and 1 at 2.74 Å) and 2 Cu at 2.66 and 2.77 Å [distorted CuO₃ trigonal plane; 2 more O at 3.17 to 3.22 Å]", "Cu2": "3 O (1 at 1.86, 1 at 1.88 and 1 at 2.45 Å, the nearest two 160° apart), 2 Cu at 2.66 and 2.77 Å and 1 Ge at 2.76 Å", "Ge": "4 O (2 at 1.74 and 2 at 1.80 Å) and 1 Cu at 2.76 Å [GeO₄ tetrahedron, angles 102 to 118°]", "O1": "2 Ge at 1.80 Å (126° apart) and 1 Cu at 1.99 Å", "O2": "1 Ge at 1.74 Å and 3 Cu (1 at 1.86, 1 at 2.06 and 1 at 2.45 Å)", "O3": "1 Ge at 1.74 Å and 3 Cu (1 at 1.88, 1 at 2.03 and 1 at 2.74 Å)"}, "shortest_distances_of_other_pairs_Å": {"Ge–Ge": 3.21}, "lowest_mixture_of_other_formulas": [{"formula": "GeO2", "space_group": "P4_2/mnm", "share_of_atoms": 0.5, "formation_energy_eV_per_atom": -1.818, "structure_is_from": "the Materials Project"}, {"formula": "CuO", "space_group": "C2/c", "share_of_atoms": 0.333, "formation_energy_eV_per_atom": -0.771, "structure_is_from": "the Materials Project"}, {"formula": "Cu", "share_of_atoms": 0.167}], "energy_above_that_mixture_meV_per_atom": 182}, "structure": {"cell": {"a": 5.486, "b": 10.647, "c": 5.364, "beta": 107.81}, "sites": [["Cu", "4a", 0, 0.1282, 0], ["Cu", "4a", 0.1721, 0.197, 0.6086], ["Ge", "4a", 0.556, 0.0827, 0.4561], ["O", "4a", 0.1832, 0.4618, 0.2957], ["O", "4a", 0.2072, 0.2769, 0.9268], ["O", "4a", 0.2228, 0.0807, 0.3657]], "relaxed_in": "r²SCAN", "before_relaxation": {"source": "a calculated one from the Open Quantum Materials Database", "space_group": "Cc", "cell": {"a": 5.548, "b": 10.267, "c": 5.432, "beta": 107.93}, "sites": [["Cu", "4a", 0, 0.094, 0], ["Cu", "4a", 0.0121, 0.2074, 0.5907], ["Ge", "4a", 0.4725, 0.0802, 0.5137], ["O", "4a", 0.092, 0.4458, 0.3616], ["O", "4a", 0.1118, 0.2772, 0.9431], ["O", "4a", 0.1378, 0.0782, 0.403]]}}, "notes_on_the_results": {"notes": ["DFT reaches this structure both by itself and after a learned potential has taken the relaxation's first steps. No distortion of lower symmetry was looked for, except any that an order of spins or orbitals brings, so the crystal may be unstable against one.", "With a gap as narrow as this crystal's, r²SCAN can put the wrong valley lowest, as it does in Ge.", "The crystal's relaxation moved far from the starting structure.", "Through its 4 O, Cu1 shares corners with 6 Cu (Cu–O–Cu 85 to 125°) and 5 Ge. Through its 3 O, Cu2 shares corners with 6 Cu (Cu–O–Cu 85 to 125°) and 3 Ge. Through its 4 O, Ge shares corners with 8 Cu and 2 Ge (Ge–O–Ge 126°).", "Another structure of this formula, one built by analogy in space group P2_12_12_1, lies 12 meV per atom below the crystal. That structure has a formation energy of −0.996 eV per atom and 11.9 Å³ per atom, and is listed with 24 atoms in its primitive cell. On its own mesh of k-points, that structure's gap is 0.2 eV in r²SCAN (a full calculation, which looks between those k-points, may find it up to 1 eV narrower, or closed).", "No lower state came from starting with parallel or opposed spins.", "The band gap is indirect, from the zone-boundary point k = (0.5, 0.5, −0.5) to Γ. The least direct gap lies at Γ. Here k is in the reciprocal axes of the conventional cell."]}, "run_times": {"relaxation_and_ground_state": ["The learned potential PET-MAD, first guess at the structure, which DFT may not use (12 atoms): 15 s on 4 vCPUs (AMD EPYC).", "r²SCAN single point, 6 runs (12 atoms): from 6 s (80 k-points, light settings) to 1.8 min (288 k-points) on 4 vCPUs, summing to 3.6 min.", "r²SCAN single point (12 atoms, 80 k-points, spin-polarised, light settings): 11 s on 16 vCPUs (Intel Xeon).", "r²SCAN single point (12 atoms, 270 k-points): 3 s on one H100 GPU.", "r²SCAN relaxation, 2 runs (12 atoms): 24 s (135 k-points, 7 steps) and 62 s (80 k-points, 10 steps) on 4 vCPUs.", "r²SCAN single point with band energies, 2 runs (12 atoms, 192 k-points): 14 s (bands at 12 k-points) and 45 s (bands at 251 k-points) on 4 vCPUs.", "Together these used 28 vCPU-minutes and 3 s of an H100."]}}